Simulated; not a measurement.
{"formula": "EuPtCd", "space_group": "Pnma", "property": "electric field gradients and quadrupole couplings", "method": {"name": "r²SCAN", "program": "dft", "known_error": "These runs use the DFT code's usual PAW data, as the ground state did."}, "notes": ["The gradients are for atoms at rest. Vzz is the tensor's principal value of largest size. A coupling is the size of eQVzz/h, for the isotope's tabulated quadrupole moment Q (Stone, IAEA, INDC(NDS)-0833, 2021).", "Spin–orbit coupling is left out, which can move the gradients at and beside Eu and Pt. In our tests it moved some heavy elements' by next to nothing, and Bi's in Bi₂Se₃ by over half.", "We haven't compared a gradient at Eu with measurement, so the known error doesn't cover it.", "We haven't compared a gradient at Pt with measurement, so the known error doesn't cover it.", "The gradients are those of the magnetic state, whose order, uneven filling of the orbitals or slight distortion can give a site a gradient or an asymmetry that the structure's symmetry forbids. Where it makes a site's atoms differ, the largest is given. An NQR line leaves out the hyperfine field of that order, which would split it.", "The remaining notes are on the crystal's structure and ground state.", "r²SCAN puts Eu's filled 4f levels too high, which narrows the gap of a compound of divalent Eu or closes it, and its volume can be 5% too small.", "r²SCAN can choose the wrong magnetic order in a metal."], "caution": "Some of these results are doubtful; see the notes after them.", "values": {"sites": {"Eu": {"Vzz_1e21_V_per_m2": 6.22, "asymmetry": 0.27, "isotope": "151Eu", "quadrupole_coupling_size_MHz": 136, "highest_NQR_line_MHz": 40.2}, "Pt": {"Vzz_1e21_V_per_m2": -17.7, "asymmetry": 0.9, "Vzz_axis": "towards a neighbouring Cd"}, "Cd": {"Vzz_1e21_V_per_m2": -4.54, "asymmetry": 0.23}}}, "structure": {"cell": {"a": 7.369, "b": 4.33, "c": 8.67}, "sites": [["Eu", "4c", 0.0384, 0.25, 0.1791], ["Pt", "4c", 0.2561, 0.25, 0.8714], ["Cd", "4c", 0.1382, 0.25, 0.5619]], "relaxed_in": "r²SCAN", "starting_structure": "a calculated one from the Materials Project"}, "ground_state": {"method": "r²SCAN", "program": "dft", "energy_above_hull_meV_per_atom": 0, "magnetic_order": "ferromagnetic", "kind_of_order_is_decided_in_this_method": false}, "notes_on_the_results": {"notes": ["By Löwdin's projections in the DFT code, Pt's d orbitals hold 9.24 electrons, and dxy + dx²−y² − (dxz + dyz)/2 − dz² is −0.01, with z along the axis of Vzz. These counts move charge from anions to cations, so they compare only between sites with like neighbours, and to about 0.03 electron. A positive imbalance makes Vzz more positive, but uneven p orbitals, which aren't counted, often outweigh it.", "The gradient at Pt is what is left of large parts that cancel.", "At Eu and Cd, a coarser mesh of k-points may change the gradient by up to a quarter, or by 0.04 × 10²¹ V/m² where it is small.", "Where the asymmetry is near 1, Vzz's sign and axis say little.", "The remaining notes are on the crystal's structure and ground state.", "Learned potentials relaxed some other structures of this formula and put them higher, and DFT didn't calculate them, so one may still be lower.", "The magnetic order is undecided, since the lowest states are too close to rank with confidence.", "Spin–orbit coupling takes the ground state's density of states at the Fermi level from 0.58 to 0.85 per eV per atom. So large a change may come from a sharp peak, and is then unreliable."]}, "run_times": {"this_property": ["r²SCAN single point with electric field gradients (12 atoms, 672 k-points, spin-polarised): 3.2 min on 16 vCPUs (Intel Xeon).", "r²SCAN single point with electric field gradients on a coarser k-mesh as a check (12 atoms, 320 k-points, spin-polarised): 1.8 min on 16 vCPUs (Intel Xeon).", "r²SCAN single point (12 atoms, 320 k-points, spin-polarised): 68 s on 16 vCPUs (AMD EPYC).", "Together these used 98 vCPU-minutes."]}}